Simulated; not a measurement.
{"formula": "NbPdTe2", "space_group": "P2_1/c", "property": "relaxed structure and formation energy", "method": {"name": "r²SCAN+rVV10", "program": "dft", "known_error": "On layered crystals in our tests, it missed measured formation enthalpies by 0.08 eV per atom and volumes by 1.9% on average. Its competing phases and elements may have used any of our builds. Put on one zero, their energies agreed within 0.13 meV per atom in nine of ten, but about one magnetic run in fifty ended in another state."}, "notes": ["A learned potential took the relaxation's first steps, and DFT finished it. No distortion of lower symmetry was looked for, except any that an order of spins or orbitals brings, so the crystal may be unstable against one.", "The values with spin–orbit coupling rest on a further run, with no atom moved. All the others leave it out.", "The hull is built from a list of measured and predicted phases of these elements, in the same method. Most of those were relaxed by a learned potential and then loosely by DFT, which in a few left the potential's cell as it was.", "In our tests the cohesive energies of 22 transition metals missed by 0.4 eV per atom on average, and a compound carries its elements' errors in proportion.", "The states at the Fermi level are averaged over about 0.1 eV.", "A label such as Te1 counts that element's sites, in the structure's order.", "The formation energy is relative to fcc Pd (ferromagnetic in r²SCAN+rVV10, unlike the real metal; the moments lower that metal by about 10 meV per Pd atom), bcc Nb and trigonal Te.", "Our list of phases has no other structure of this formula, so none was compared."], "values": {"formation_energy_eV_per_atom": -0.488, "energy_above_hull_meV_per_atom": 26, "cohesive_energy_eV_per_atom": 4.54, "band_gap_eV": 0.0, "states_at_fermi_level_per_eV_per_atom": 0.35, "unenhanced_sommerfeld_coefficient_mJ_per_K2_per_mol_of_atoms": 0.83, "density_g_per_cm3": 7.69, "volume_Å3_per_atom": 24.53, "magnetic_order": "none", "formation_energy_with_spin_orbit_eV_per_atom": -0.481, "band_gap_with_spin_orbit_eV": 0.0, "states_at_fermi_level_with_spin_orbit_per_eV_per_atom": 0.35, "dimensions_of_bonding": 2, "is_polar": false, "nearest_neighbours_Å": {"Pd–Te": 2.62, "Nb–Te": 2.8}, "neighbours": {"Pd": "4 Te at 2.62 to 2.75 Å, 1 Pd at 2.65 Å and 4 Nb at 2.83 to 3.02 Å [PdTe₄ tetrahedron, angles 90 to 122°]", "Nb": "5 Te at 2.80 to 3.11 Å, 4 Pd at 2.83 to 3.02 Å and 3 Nb (2 at 3.31 and 1 at 3.39 Å) [1 more Te at 3.79 Å]", "Te1": "2 Pd at 2.73 and 2.75 Å and 3 Nb (2 at 2.80 and 1 at 3.11 Å)", "Te2": "2 Pd at 2.62 and 2.64 Å and 2 Nb at 2.81 and 3.01 Å"}, "lowest_mixture_of_other_formulas": [{"formula": "Nb2Pd3Te5", "space_group": "Pnma", "share_of_atoms": 0.758, "formation_energy_eV_per_atom": -0.503, "structure_is_by_analogy": true}, {"formula": "Nb3Te4", "space_group": "P6_3/m", "share_of_atoms": 0.212, "formation_energy_eV_per_atom": -0.561, "structure_is_from": "the Materials Project"}, {"formula": "NbPd3", "space_group": "Pmmn", "share_of_atoms": 0.03, "formation_energy_eV_per_atom": -0.45, "structure_is_from": "the Materials Project"}], "energy_above_that_mixture_meV_per_atom": 26}, "structure": {"cell": {"a": 8.364, "b": 6.389, "c": 8.36, "beta": 118.51}, "sites": [["Pd", "4e", 0.1292, 0.1443, 0.0591], ["Nb", "4e", 0.0224, 0.5199, 0.8093], ["Te", "4e", 0.2238, 0.7311, 0.1398], ["Te", "4e", 0.326, 0.2406, 0.4071]], "relaxed_in": "r²SCAN+rVV10", "before_relaxation": {"source": "a calculated one from the Alexandria database", "space_group": "P2_1/c", "cell": {"a": 8.646, "b": 6.418, "c": 8.452, "beta": 118.17}, "sites": [["Pd", "4e", 0.1269, 0.145, 0.0581], ["Nb", "4e", 0.0216, 0.5205, 0.8079], ["Te", "4e", 0.2172, 0.7291, 0.1386], ["Te", "4e", 0.3178, 0.2369, 0.4051]]}}, "notes_on_the_results": {"notes": ["Through its 4 Te, Pd shares edges with 1 Pd and 4 Nb, and corners with 2 Pd (Pd–Te–Pd 113°) and 2 Nb. Through its 5 Te, Nb shares edges with 4 Pd and 3 Nb, and corners with 2 Pd and 2 Nb (Nb–Te–Nb 120°).", "The strongest bonds, judged by their lengths, form layers, and the shortest contact between those is Te–Te at 3.87 Å.", "The relaxed crystal is itself among the listed phases, one from Alexandria.", "No lower state came from starting with parallel or opposed spins. The first, coarse run had moments, which died in the relaxation."]}, "run_times": {"relaxation_and_ground_state": ["The learned potential PET-MAD, first guess at the structure, which DFT may not use (16 atoms): 15 s on 4 vCPUs (AMD EPYC).", "r²SCAN+rVV10 single point (16 atoms, 24 k-points, spin-polarised): 22 s on 4 vCPUs (AMD EPYC).", "r²SCAN+rVV10 single point, 11 runs (light settings): from 7 s (16 atoms, 90 k-points) to 45 s (32 atoms, 48 k-points, spin-polarised) on 16 vCPUs (AMD EPYC), summing to 3.7 min.", "r²SCAN+rVV10 relaxation, 3 runs (16 atoms): from 32 s (240 k-points, 2 steps) to 60 s (90 k-points, spin-polarised, 9 steps) on 16 vCPUs (AMD EPYC), summing to 2.4 min.", "r²SCAN+rVV10 single point with band energies (16 atoms, 120 k-points, bands at 191 k-points): 38 s on 16 vCPUs (AMD EPYC).", "r²SCAN+rVV10 single point with density of states (16 atoms, 60 k-points, 480-point k-mesh for the density of states): 20 s on 16 vCPUs (AMD EPYC).", "r²SCAN+rVV10+SOC single point with density of states (16 atoms, 60 k-points, 480-point k-mesh for the density of states): 54 s on 16 vCPUs (AMD EPYC).", "Together these used 2.2 vCPU-hours."]}}